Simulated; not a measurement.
{"material": "amorphous Sb₁₄Si₁₀Te₆₁Se₁₅", "nominal_atomic_percent": {"Sb": 14.0, "Se": 15.0, "Si": 10.0, "Te": 61.0}, "how_its_cells_were_made": "A learned potential (a NEP) cooled 6 melts of about 100 atoms (starting temperature 1200 K) at 0.7 K/ps, under 0.3 GPa, and another, PET-MAD, annealed them. VASP, in r²SCAN+rVV10 without spin, then relaxed each glass's atoms and volume at 0 K. The melts were cooled under a load, which was chosen to bring six trial glasses near their measured densities. So fast a quench leaves more disorder than a real glass has, and the composition may really crystallise or unmix.", "cell": "Number 1 of 6. One cell's values scatter about the glass's.", "atoms_in_the_cell": {"Sb": 14, "Se": 15, "Si": 10, "Te": 61}, "structure": {"method": "A learned potential's quench, last relaxed in r²SCAN+rVV10 by our DFT code.", "cubic_cell_side_angstrom": 15.103, "positions_angstrom": {"Sb": [[11.88, 11.89, 2.49], [4.52, 3.11, 1.97], [11.63, 14.08, 12.44], [11.61, 10.54, 9.56], [5.92, 3.57, 12.24], [3.11, 12.65, 10.65], [5.43, 3.13, 6.31], [1.18, 3.28, 9.42], [1.53, 12.5, 2.78], [12.29, 3.65, 11.15], [0.39, 5.66, 0.92], [5.87, 12.59, 8.04], [8.05, 2.35, 0.75], [5.14, 12.07, 0.97]], "Se": [[8.92, 5.02, 3.76], [10.15, 3.37, 6.68], [14.71, 12.63, 8.36], [7.57, 5.98, 7.21], [1.79, 10.34, 10.5], [1.37, 13.64, 5.21], [10.87, 12.34, 15.07], [1.38, 10.16, 6.61], [6.42, 8.3, 4.34], [10.88, 2.12, 3.07], [4.91, 5.03, 4.56], [1.01, 0.97, 8.03], [2.09, 4.29, 7.13], [13.21, 11.37, 5.25], [3.36, 13.11, 8.13]], "Si": [[0.42, 10.51, 8.69], [11.65, 0.17, 4.04], [0.09, 12.04, 6.17], [14.98, 6.15, 12.25], [9.44, 5.44, 5.95], [9.37, 2.92, 4.59], [6.78, 9.92, 5.92], [5.86, 6.65, 5.82], [1.62, 2.23, 6.27], [8.73, 12.42, 0.7]], "Te": [[3.66, 1.3, 5.12], [9.87, 0.15, 8.92], [11.44, 6.98, 6.15], [3.6, 14.28, 1.87], [13.68, 4.74, 4.86], [12.99, 5.34, 2.26], [9.44, 8.69, 9.08], [5.58, 5.81, 10.59], [14.94, 2.26, 4.39], [0.76, 12.63, 14.78], [7.26, 1.53, 4.76], [7.7, 7.0, 0.11], [7.84, 2.99, 10.09], [13.53, 12.08, 11.93], [5.53, 1.47, 14.98], [13.71, 4.27, 8.73], [14.66, 9.3, 3.85], [6.73, 0.24, 7.99], [1.86, 2.72, 1.13], [4.01, 7.51, 7.28], [2.68, 8.98, 0.98], [11.86, 6.22, 14.37], [9.82, 4.85, 10.16], [4.15, 1.7, 10.91], [10.29, 8.25, 0.41], [12.54, 6.66, 11.65], [9.7, 13.74, 4.59], [12.99, 0.5, 6.16], [13.51, 0.66, 13.94], [9.23, 0.94, 13.72], [15.04, 3.69, 12.88], [5.38, 10.0, 12.09], [1.53, 7.18, 3.01], [8.5, 4.63, 14.05], [3.5, 6.89, 12.06], [13.74, 8.74, 8.91], [2.83, 4.35, 13.9], [0.43, 7.92, 13.93], [11.46, 10.12, 12.3], [11.34, 13.53, 7.27], [6.16, 14.86, 10.73], [1.37, 6.47, 10.2], [2.1, 14.79, 13.67], [5.84, 12.16, 5.23], [3.59, 10.46, 3.18], [8.94, 8.08, 11.72], [8.04, 10.67, 12.52], [13.25, 14.36, 2.29], [5.87, 9.31, 8.26], [8.13, 14.3, 2.26], [0.99, 14.51, 11.14], [3.3, 11.13, 13.99], [11.51, 2.55, 14.17], [9.28, 10.39, 6.16], [13.68, 10.02, 1.31], [12.42, 0.72, 10.25], [4.7, 5.6, 0.63], [8.11, 10.25, 1.8], [9.04, 12.92, 10.57], [10.35, 8.7, 4.27], [7.07, 13.32, 14.06]]}}, "density": {"method": "The volume that VASP's r²SCAN+rVV10 gave after the learned potential's quench.", "known_error": "It was about 4% under the measured density in 32 chalcogenide glasses and films.", "g_per_cm3": 5.28}, "thermal_conductivity": {"method": "Calculated by the harmonic theory of Allen and Feldman, in r²SCAN+rVV10 without spin, by our plane-wave PAW DFT code. That relaxed the cell's atoms again at its volume, to 0.003 eV/Å, and found its force constants by perturbation theory, at 300 eV and Γ. They were interpolated to 4×4×4 wavevectors. The long-ranged forces of the Born charges are left out in this cell, where the filled and empty levels at that k-point, which may be a defect's, lie within 0.5 eV, and the levels there are smeared by 0.05 eV. A mode's diffusivity sums its couplings to the others by the heat flux, and we gave that sum's delta function a Gaussian's standard deviation of 0.29 meV, which is four spacings of the lower half of the modes. The modes have Bose–Einstein statistics, and the structure is frozen at every temperature. Anharmonicity, the long free paths of sound waves, any electrons' heat and a film's interfaces are left out.", "known_error": "It usually reads low, and it failed its check on changes. For about 35 chalcogenide glasses and films at room temperature, it gave a median of about 0.75 of the measured value, and 0.6 to 1.15 for eight in ten. Most bulk selenides read about 0.7, as did Ge₂Sb₂Te₅, the best-measured film, while one laboratory's films and two Te-rich glasses mostly read high. It followed the changes among bulk Ge–Ga–Se glasses, but among like tellurides it did worse than assuming none. Other temperatures are unchecked, and many such glasses soften or crystallise below 600 K.", "at_300_k_w_per_m_k": 0.127, "along_x_y_and_z_at_300_k_w_per_m_k": [0.137, 0.124, 0.119], "by_temperature_w_per_m_k": {"100 K": 0.12, "150 K": 0.124, "200 K": 0.126, "250 K": 0.127, "300 K": 0.127, "400 K": 0.127, "500 K": 0.128, "600 K": 0.128}}, "run_times": ["r²SCAN+rVV10 relaxation, perturbation theory and Allen–Feldman sums in our DFT code (100 atoms): 2,907 s on 16 vCPUs (AMD EPYC)."]}